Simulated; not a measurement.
{"property": "segregation of a dopant, solute or vacancy to a planar fault", "host": "Au", "host_structure": "fcc", "fault": "coherent twin boundary on (1 1 1)", "guest": "Ag on a site of Au", "series": ["Guests on sites of Au at the coherent twin boundary on (1 1 1) in fcc Au"], "definition": "A segregation energy is that of the cell with the guest at a site, less that with it at the reference, 7.2 Å from the fault's middle. A negative one means that the fault binds the guest.", "method": "r²SCAN in VASP 6.6.1, with plane waves and PAW, in a fixed periodic cell of 168 sites, in which the faults lie 17 Å apart and the guest 10.1 Å from its images. The learned potential PET-MAD, which knows no charge, relaxed 12 starts, with the guest or its neighbours pushed off each site. r²SCAN relaxed every atom, from each ideal site, with no shake to break a start's symmetry. It took the PAW files Au and Ag, and our own optimiser moved the atoms. Any Bader charges are critic2's, on VASP's grid, and any moments are within the PAW spheres. The plane waves had a cutoff of 350 eV, with Gaussian smearing of 0.2 eV, and energies are taken to zero width. It was relaxed on 4×4×1 k-points, and its energy is on 6×6×2. Each final structure was run with and without spin, on the coarser mesh, and the lower state kept. PBEsol and RPBE repeated the main sites as single points on r²SCAN's structures, at 350 and 350 eV. The structures were scaled by 0.989 for PBEsol and 1.017 for RPBE, which brings the pure host to that functional's own volume. There is no spin–orbit coupling, and no vibration or temperature. Neighbours are listed out to 3.56 Å, or to 1.22 times the nearest one's distance if that is more. The clean fault's and the perfect crystal's values are from smaller cells, with their own meshes and cutoffs.", "known_errors": "No segregation energy has been checked directly. The changes that they imply in an intrinsic fault's energy missed their check against four measured alloys of Cu and Ag, with 5 to 10% of solute: all fell, as measured, but the median error was 75% (8 mJ/m²), and the three of Cu fell too far. Wider or longer cells, or denser k-meshes, moved the energies of ten substitutional solutes in nonmagnetic elemental metals by 0.005 eV (5%) on average, and at most by 0.02. Larger cells weren't tried in compounds. A search with three times the starts and no symmetry changed one of 13 cases drawn at random, none of them an interstitial, by over 0.01 eV. That was Ni in TiN, by 0.06, which can leave its site in several directions. A metal's expansion is an estimate, corrected by the finer mesh's stress and a guessed stiffness, and can differ by 0.05 Å from its relaxed structure's. Any checks and tests that are quoted were made in another program, our DFT code, on like cells. On six nonmagnetic solutes in metals, the two programs' segregation energies differed on average by 0.005 eV (6%) in r²SCAN, and 0.006 (9%) in PBEsol and RPBE.", "segregation_energy_on_the_site_nearest_the_fault's_middle_eV": {"r2SCAN": 0.002, "PBEsol": 0.002, "RPBE": -0.001}, "agreement": "Every method is within 0.01 of zero.", "lowest_site_near_the_fault": {"height_ang": -2.39, "segregation_energy_eV": {"r2SCAN": 0.0, "PBEsol": 0.0, "RPBE": -0.001}}, "sites": [{"height_ang": 0.0, "segregation_energy_eV": {"r2SCAN": 0.002, "PBEsol": 0.002, "RPBE": -0.001}, "r2SCAN": {"without_the_guest": {"stacking": "hexagonal", "neighbours_ang": "6 Au at 2.918, 6 Au at 2.928"}, "neighbours_ang": "6 Au at 2.914, 6 Au at 2.923", "move_off_the_site_ang": 0.0, "bader_charge_e": 0.3, "segregation_on_the_coarser_mesh_eV": 0.001}}, {"height_ang": -2.39, "segregation_energy_eV": {"r2SCAN": 0.0, "PBEsol": 0.0, "RPBE": -0.001}, "r2SCAN": {"without_the_guest": {"stacking": "cubic", "neighbours_ang": "9 Au at 2.918, 3 Au at 2.928"}, "neighbours_ang": "9 Au at 2.915, 3 Au at 2.923", "move_off_the_site_ang": 0.0, "bader_charge_e": 0.3, "segregation_on_the_coarser_mesh_eV": -0.001}}, {"height_ang": -4.78, "segregation_energy_eV": {"r2SCAN": 0.0}, "r2SCAN": {"without_the_guest": {"stacking": "cubic", "neighbours_ang": "12 Au at 2.918"}, "neighbours_ang": "12 Au at 2.914", "move_off_the_site_ang": 0.0, "bader_charge_e": 0.3, "segregation_on_the_coarser_mesh_eV": -0.001}}, {"height_ang": -7.16, "role": "the reference", "stands_at_eV": 0.0, "r2SCAN": {"without_the_guest": {"stacking": "cubic", "neighbours_ang": "12 Au at 2.918"}, "neighbours_ang": "12 Au at 2.911", "move_off_the_site_ang": 0.0, "bader_charge_e": 0.3}}], "change_in_the_fault's_energy_for_each_percent_of_those_sites_mJ_per_m2": {"about": "It's an estimate for dilute guests spread at random, with no segregation. One part sums the energies on the 3 atomic planes of Au nearest the fault, and is uncertain by about 0.3, from the reference alone. The other is from the clean fault's energies in our DFT code under biaxial strains of ±2%, as each per cent changes the lattice by −0.002%, taken as alike along all axes.", "r2SCAN": 0.0, "its_parts": {"from_the_sites": 0.0, "from_the_lattice": 0.0}}, "relaxation_volume_at_the_reference_from_the_cell's_pressure_r2SCAN_ang3": -0.1, "clean_fault_r2SCAN": {"energy_mJ_per_m2": 14.7, "expansion_along_the_normal_ang": 0.02, "volume_for_each_site_ang3": 17.6}, "perfect_crystal_r2SCAN": {"space_group": "Fm-3m (225)", "unstrained_cell_to_which_the_indices_refer": {"a_ang": 4.127, "b_ang": 4.127, "c_ang": 4.127, "alpha": 90.0, "beta": 90.0, "gamma": 90.0}, "bulk_modulus_at_fixed_shape_and_sites_GPa": 155}, "structures_r2SCAN": {"about": "The atoms are those nearest the guest, in Å from it, with z along the fault's normal.", "cell_ang": [[8.754, -5.054, 0.0], [0.0, 10.108, 0.0], [0.0, 0.0, 33.417]], "at_a_height_of_0.0_ang": ["Ag 0.000 0.000 0.000", "Au 1.458 2.523 0.000", "Au 2.914 0.001 0.000", "Au -1.456 -2.524 0.000", "Au 1.456 -2.524 0.000", "Au -2.914 0.001 0.000", "Au -1.458 2.523 0.000", "Au 1.457 0.841 -2.390", "Au 1.457 0.841 2.390", "Au 0.000 -1.683 -2.390", "Au 0.000 -1.683 2.390", "Au -1.457 0.841 -2.390", "Au -1.457 0.841 2.390", "Au -2.915 -1.683 -2.392", "Au -2.915 -1.683 2.392", "Au 2.915 -1.683 -2.392", "Au 2.915 -1.683 2.392", "Au 0.000 3.366 -2.392", "Au 0.000 3.366 2.392", "Au -4.376 -2.527 0.000", "Au 0.000 5.053 0.000", "Au 4.376 -2.527 0.000", "Au 1.458 -4.213 -2.394", "Au 1.458 -4.213 2.394", "Au -2.919 3.369 -2.394", "Au -2.919 3.369 2.394", "Au -1.459 -0.842 -4.777", "Au -1.459 -0.842 4.777", "Au 1.459 -0.842 -4.777", "Au 1.459 -0.842 4.777"], "at_the_reference": ["Ag 0.000 0.000 0.000", "Au 1.455 2.520 0.001", "Au 2.910 0.000 0.001", "Au -1.455 -2.520 0.001", "Au 1.455 -2.520 0.001", "Au -2.910 0.000 0.001", "Au -1.455 2.520 0.001", "Au 1.456 0.841 -2.377", "Au 0.000 -1.682 -2.377", "Au -1.456 0.841 -2.377", "Au -1.456 -0.841 2.379", "Au 1.456 -0.841 2.379", "Au 0.000 1.682 2.379", "Au -2.910 -1.680 -2.376", "Au 2.910 -1.680 -2.376", "Au 0.000 3.360 -2.376", "Au 2.910 1.680 2.379", "Au 0.000 -3.360 2.379", "Au -2.910 1.680 2.379", "Au -1.458 -0.842 -4.764", "Au 1.458 -0.842 -4.764", "Au 0.000 1.683 -4.764", "Au 4.377 2.527 0.001", "Au 0.000 -5.054 0.001", "Au -4.377 2.527 0.001", "Au 1.458 0.842 4.766", "Au 0.000 -1.683 4.766", "Au 1.456 -4.215 -2.380", "Au -2.922 3.369 -2.380", "Au -1.458 0.842 4.766"]}, "run_times": ["r²SCAN relaxation of the perfect crystal, in VASP (1 atoms): 424 s on 16 vCPUs (AMD EPYC).", "r²SCAN relaxation of a fault, with single points of it and of the perfect crystal, in VASP (14 atoms): 2,223 s on 32 vCPUs (AMD EPYC).", "a search of a guest's sites and forms on the learned potential PET-MAD (168 atoms): 48 s on 16 vCPUs (AMD EPYC).", "r²SCAN runs of the wide cell without a guest, in VASP, 2 runs (168 atoms): 4,361 to 20,557 s each on 32 vCPUs (AMD EPYC).", "r²SCAN relaxation and single point of a guest at one site, in VASP, 4 runs (168 atoms): 8,722 to 12,031 s each on 32 vCPUs (AMD EPYC).", "PBEsol search for the perfect crystal's volume, in VASP (1 atoms): 59 s on 16 vCPUs (Intel Xeon).", "PBEsol single points on r²SCAN's structures, in VASP, 3 runs (168 atoms): 7,141 to 7,757 s each on 32 vCPUs (AMD EPYC).", "RPBE search for the perfect crystal's volume, in VASP (1 atoms): 77 s on 16 vCPUs (Intel Xeon).", "RPBE single points on r²SCAN's structures, in VASP, 3 runs (168 atoms): 5,790 to 8,801 s each on 32 vCPUs (AMD EPYC, Intel Xeon)."]}